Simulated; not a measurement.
{"formula": "KNaCeSe3", "space_group": "P2_1/m", "property": "effective masses", "method": {"name": "r²SCAN+rVV10 without spin–orbit coupling or phonons, as the bare bands' conductivity masses, averaged over each edge's carriers at 300 K", "program": "The DFT code and BoltzTraP2 26.3.1"}, "notes": ["A carrier's mass is the harmonic mean over directions.", "The distance to the next band is the least at one k-point, among the states within 0.1 eV of the edge.", "A density-of-states mass gives the effective density of states at 300 K, and can lie under the conductivity mass where a band isn't parabolic.", "Values are capped at 50 mₑ. A heavier mass is only rough, and the interpolation's noise can make it far too light.", "Coordinates of k are in the reciprocal axes of the conventional cell.", "The remaining notes are on the crystal's structure and ground state.", "r²SCAN leaves the 4f electron of trivalent Ce at the Fermi level, which can make an insulator a metal. A partly filled 4f shell has several states in r²SCAN, and a calculation can end in one that is up to 0.1 eV per atom above the lowest."], "caution": "Some of these results are doubtful; see the notes after them.", "values": {"electron_mass_mₑ": "over 50", "electron_masses_by_direction_mₑ": {"along b": 22, "along c": "over 50", "normal to the bc plane": "over 50"}, "electron_density_of_states_mass_mₑ": 37, "effective_density_of_conduction_states_at_300_K_per_cm3": 5.7e+21, "conduction_bottom_at": "zone-boundary point k = (0.5, 0, −0.5)", "distance_to_the_next_conduction_band_eV": 0.0, "hole_mass_mₑ": 3.4, "hole_masses_by_direction_mₑ": {"along b": 1.2, "at 2° from [101]": 15, "at 12° from [10−1]": "over 50"}, "hole_density_of_states_mass_mₑ": 7.0, "effective_density_of_valence_states_at_300_K_per_cm3": 4.7e+20, "valence_top_at": "Γ", "distance_to_the_next_valence_band_eV": 0.0}, "structure": {"cell": {"a": 7.829, "b": 4.294, "c": 10.137, "beta": 92.43}, "sites": [["K", "2e", 0.0794, 0.25, 0.1648], ["Na", "2e", 0.7649, 0.25, 0.506], ["Ce", "2e", 0.4135, 0.25, 0.8134], ["Se", "2e", 0.1159, 0.25, 0.6665], ["Se", "2e", 0.4376, 0.25, 0.3268], ["Se", "2e", 0.7016, 0.25, 0.0132]], "relaxed_in": "r²SCAN+rVV10", "starting_structure": "a calculated one from the Alexandria database"}, "ground_state": {"method": "r²SCAN+rVV10", "program": "dft", "energy_above_hull_meV_per_atom": 45, "magnetic_order": "none"}, "notes_on_the_results": {"notes": ["The conduction band comes within 0.02 eV of its bottom at the zone-boundary point k = (0, 0, 0.5) too.", "Electrons, whose edge lies at the zone-boundary point k = (0.5, 0, −0.5): 22.3 mₑ along b, 270 along c and 4900 normal to the bc plane, with a harmonic mean of 62. Their band comes within 0.02 eV of that edge at the zone-boundary point k = (0, 0, 0.5), where the gap counts as direct. Their density-of-states mass, with all bands and valleys, is 37.2 mₑ. At the edge's own wavevector, the next band lies 0.05 eV higher. Among the states within 0.1 eV of the edge, that vertical distance falls to zero.", "The valence band comes within 0.02 eV of its top at the zone-boundary point k = (0, 0, 0.5) too.", "Holes, whose edge lies at Γ: 1.22 mₑ along b, 15.3 at 2° from [101] and 200 at 12° from [10−1], with a harmonic mean of 3.37. Their band comes within 0.02 eV of that edge at the zone-boundary point k = (0, 0, 0.5), where the gap counts as direct. Their density-of-states mass, with all bands and valleys, is 7.01 mₑ. At the edge's own wavevector, the next band lies 0.10 eV lower. Among the states within 0.1 eV of the edge, that vertical distance falls to zero.", "HSE06 puts the conduction bottom at zone-boundary point k = (0, 0.5, 0.5), so the electrons' masses may differ from these.", "With spin–orbit coupling the valence top is at the zone-boundary point k = (0.5, 0, −0.5), so the holes' masses may differ from these.", "The gap of these bands, 0.94 eV, is well under HSE06's with spin–orbit coupling, 1.58, so their edges may be other states than the real ones, or have other shapes.", "The conduction band may be cerium's 4f, which r²SCAN misplaces.", "A check of the slopes at some points suggests that the interpolation makes the electrons about 9% too heavy.", "The remaining notes are on the crystal's structure and ground state.", "At its size, the gap in r²SCAN+rVV10 is typically 20 to 40% too narrow, by our tests, and can be under half the real one.", "Its Ce comes out tetravalent, with no moment, which is doubtful in a compound without N, O, F or Cl: in our tests Ce was trivalent in all 30 such compounds that had a gap and a measured structure, though most of their formulas ask for that. So the real crystal, if it exists, may have moments on Ce, and then a narrower gap or none, whatever the method's usual error."], "on_the_method": {"known_error": "We have no test on bands as narrow as its electrons' and holes', whose masses depend strongly on the functional, and whose real carriers often hop as small polarons."}}, "run_times": {"this_property": ["r²SCAN+rVV10 single point with band energies, 6 runs (12 atoms, 72 k-points): from 6 s (bands at 36 k-points) to 40 s (bands at 282 k-points) on 16 vCPUs, summing to 2.1 min.", "BoltzTraP2, band interpolation and Boltzmann transport (12 atoms, 20 bands, 602 irreducible k-points): 33 s on 4 vCPUs (Intel Xeon).", "Together these used 37 vCPU-minutes."]}}